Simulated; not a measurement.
{"formula": "Sr3MnSb2O9", "space_group": "P-3m1", "property": "electric field gradients and quadrupole couplings", "method": {"name": "r²SCAN+U (U = 1.7 eV on Mn)", "program": "dft", "known_error": "In our tests on 74 crystals, none a known magnet or with a U, 83 quadrupole couplings lay typically 10% from the measured ones, but small ones can be far off, and in four salts with nearly degenerate d orbitals Fe's Mössbauer splittings were mostly 1.6 to 3 times too large."}, "notes": ["The gradients are for atoms at rest. Vzz is the tensor's principal value of largest size. A coupling is the size of eQVzz/h, for the isotope's tabulated quadrupole moment Q (Stone, IAEA, INDC(NDS)-0833, 2021). A site's number counts its element's sites in the structure's order.", "Spin–orbit coupling is left out, which can move the gradients at and beside Sb. In our tests it moved some heavy elements' by next to nothing, and Bi's in Bi₂Se₃ by over half.", "The gradients are those of the magnetic state, whose order, uneven filling of the orbitals or slight distortion can give a site a gradient or an asymmetry that the structure's symmetry forbids. Where it makes a site's atoms differ, the largest is given. An NQR line leaves out the hyperfine field of that order, which would split it.", "The remaining notes are on the crystal's structure and ground state.", "A non-collinear magnetic order, of which none was calculated, may be lower.", "r²SCAN+U can choose the wrong magnetic order, or give one to a crystal that really has none."], "caution": "Some of these results are doubtful; see the notes after them.", "structure": {"cell": {"a": 5.695, "c": 7.021}, "sites": [["Sr", "1a", 0, 0, 0], ["Sr", "2d", "1/3", "2/3", 0.3489], ["Mn", "1b", 0, 0, 0.5], ["Sb", "2d", "1/3", "2/3", 0.8303], ["O", "3e", 0.5, 0, 0], ["O", "6i", 0.1704, 0.8296, 0.6778]], "relaxed_in": "r²SCAN+U (U = 1.7 eV on Mn)", "starting_structure": "a calculated one from the Alexandria database"}, "values": {"sites": {"Sr1": {"Vzz_1e21_V_per_m2": -2.9, "asymmetry": 0.02, "isotope": "87Sr", "quadrupole_coupling_size_MHz": 21.4, "highest_NQR_line_MHz": 3.57}, "Sr2": {"Vzz_1e21_V_per_m2": 1.72, "asymmetry": 0.02, "isotope": "87Sr", "quadrupole_coupling_size_MHz": 12.7, "highest_NQR_line_MHz": 2.11}, "Mn": {"Vzz_1e21_V_per_m2": -1.05, "asymmetry": 0.01, "isotope": "55Mn", "quadrupole_coupling_size_MHz": 8.34, "highest_NQR_line_MHz": 2.5}, "Sb": {"Vzz_1e21_V_per_m2": 5.45, "asymmetry": 0.05, "Vzz_axis": "along c", "isotope": "121Sb", "quadrupole_coupling_size_MHz": 71.6, "highest_NQR_line_MHz": 21.5}, "O1": {"Vzz_1e21_V_per_m2": 12.1, "asymmetry": 0.01, "isotope": "17O", "quadrupole_coupling_size_MHz": 7.5, "highest_NQR_line_MHz": 2.25}, "O2": {"Vzz_1e21_V_per_m2": 8.72, "asymmetry": 0.01, "isotope": "17O", "quadrupole_coupling_size_MHz": 5.4, "highest_NQR_line_MHz": 1.62}}}, "ground_state": {"method": "r²SCAN+U", "program": "dft", "energy_above_hull_meV_per_atom": 26, "magnetic_order": "antiferromagnetic"}, "notes_on_the_results": {"notes": ["By Löwdin's projections, Sb's p orbital along the axis of Vzz holds 0.59 electrons, and the two across it 0.60 each on average. These counts move charge from anions to cations, so they compare only between sites with like neighbours, and to about 0.03 electron. In our tests an imbalance of under 0.2 electron followed the gradient poorly.", "At Sr1, Sr2, Mn, O1 and O2, a coarser mesh of k-points may change the gradient by up to a quarter, or by 0.04 × 10²¹ V/m² where it is small.", "The remaining notes are on the crystal's structure and ground state.", "The electrons with a U may settle in several states, and this is the lowest that a search found in this cell.", "The crystal comes out as a metal with its U, which suits insulators: a U favours moments, and an order of charges or orbitals that would open a gap can be missed."]}, "run_times": {"this_property": ["r²SCAN+U single point with electric field gradients, 2 runs (30 atoms, spin-polarised): 67 s (135 k-points) and 1.7 min (288 k-points) on 16 vCPUs (AMD EPYC).", "r²SCAN+U single point (30 atoms, 240 k-points, spin-polarised): 1.8 min on 16 vCPUs (AMD EPYC).", "Together these used 74 vCPU-minutes."]}}